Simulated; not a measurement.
{"formula": "La2Rh4Bi3Sb", "space_group": "P-4m2", "property": "electric field gradients and quadrupole couplings", "method": {"name": "r²SCAN", "program": "dft", "known_error": "In our tests on 74 crystals, none a known magnet or with a U, 83 quadrupole couplings lay typically 10% from the measured ones, but small ones can be far off, and in four salts with nearly degenerate d orbitals Fe's Mössbauer splittings were mostly 1.6 to 3 times too large."}, "notes": ["The gradients are for atoms at rest. Vzz is the tensor's principal value of largest size. A coupling is the size of eQVzz/h, for the isotope's tabulated quadrupole moment Q (Stone, IAEA, INDC(NDS)-0833, 2021, and for Bi arXiv:2503.19488). A site's number counts its element's sites in the structure's order. The gradients are calculated with harder PAW data than usual, which can change the gradients at elements other than Bi by about a tenth.", "Spin–orbit coupling is left out, which can move the gradients at and beside Bi and Sb. In our tests it moved some heavy elements' by next to nothing, and Bi's in Bi₂Se₃ by over half.", "The gradients are those of the magnetic state, whose order, uneven filling of the orbitals or slight distortion can give a site a gradient or an asymmetry that the structure's symmetry forbids. Where it makes a site's atoms differ, the largest is given. An NQR line leaves out the hyperfine field of that order, which would split it.", "The remaining notes are on the crystal's structure and ground state.", "The magnetic orders were compared without spin–orbit coupling, which is strong on Rh, and can change which is lowest."], "caution": "Some of these results are doubtful; see the notes after them.", "structure": {"cell": {"a": 4.676, "c": 10.596}, "sites": [["La", "2g", 0, 0.5, 0.2464], ["Rh", "1a", 0, 0, 0], ["Rh", "1b", 0.5, 0.5, 0], ["Rh", "2g", 0, 0.5, 0.6185], ["Bi", "1c", 0.5, 0.5, 0.5], ["Bi", "2g", 0, 0.5, 0.8682], ["Sb", "1d", 0, 0, 0.5]], "relaxed_in": "r²SCAN", "starting_structure": "a calculated one from the Alexandria database"}, "values": {"sites": {"La": {"Vzz_1e21_V_per_m2": -0.52, "asymmetry": 0.56, "isotope": "139La", "quadrupole_coupling_size_MHz": 2.59, "highest_NQR_line_MHz": 0.537}, "Rh1": {"Vzz_1e21_V_per_m2": -4.55, "asymmetry": 0.0}, "Rh2": {"Vzz_1e21_V_per_m2": -4.64, "asymmetry": 0.0}, "Rh3": {"Vzz_1e21_V_per_m2": 1.62, "asymmetry": 0.83}, "Bi1": {"Vzz_1e21_V_per_m2": -34.6, "asymmetry": 0.0, "Vzz_axis": "along c", "isotope": "209Bi", "quadrupole_coupling_size_MHz": 353, "highest_NQR_line_MHz": 58.8}, "Bi2": {"Vzz_1e21_V_per_m2": -4.17, "asymmetry": 0.23, "Vzz_axis": "along c (towards a neighbouring Rh)", "isotope": "209Bi", "quadrupole_coupling_size_MHz": 42.5, "highest_NQR_line_MHz": 7.06}, "Sb": {"Vzz_1e21_V_per_m2": -12.1, "asymmetry": 0.0, "isotope": "121Sb", "quadrupole_coupling_size_MHz": 159, "highest_NQR_line_MHz": 47.7}}}, "ground_state": {"method": "r²SCAN", "program": "dft", "energy_above_hull_meV_per_atom": 38, "magnetic_order": "ferromagnetic", "kind_of_order_is_decided_in_this_method": false}, "notes_on_the_results": {"notes": ["By Löwdin's projections, Bi1's p orbital along the axis of Vzz holds 1.22 electrons, and the two across it 1.02 each on average; Bi2's p orbital along the axis of Vzz holds 1.12 electrons, and the two across it 1.14 each on average. These counts move charge from anions to cations, so they compare only between sites with like neighbours, and to about 0.03 electron. In our tests such counts followed large changes of a gradient, but not always those of about 10%.", "At La, Rh1, Rh2, Rh3 and Sb, a coarser mesh of k-points may change the gradient by up to a quarter, or by 0.04 × 10²¹ V/m² where it is small.", "Where the asymmetry is near 1, Vzz's sign and axis say little.", "The remaining notes are on the crystal's structure and ground state.", "The magnetic order is undecided, since the lowest states are too close to rank with confidence. DFT often gives a metal weak moments that the real one lacks, so this one's may not be real."]}, "run_times": {"this_property": ["r²SCAN single point with electric field gradients, 2 runs (10 atoms, spin-polarised, 800 eV cutoff): 2.5 min (784 k-points) and 3.9 min (1,690 k-points) on 16 vCPUs (AMD EPYC).", "r²SCAN single point (10 atoms, 512 k-points, spin-polarised): 47 s on 16 vCPUs (AMD EPYC).", "Together these used 1.9 vCPU-hours."]}}